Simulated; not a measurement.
{"formula": "CaV2O4", "space_group": "C222_1", "property": "electronic permittivity and Born charges", "method": {"name": "HSE06 perturbation theory, with the ions held, on the structure from r²SCAN+U (U = 1 eV on V), in its magnetic order and averaged over that order's domains", "program": "dft", "known_error": "In our tests of HSE06 on 15 magnetic insulators, beside four in which it gave no value or didn't finish, the electronic permittivity was typically 6% from the measured one, and no crystal's mean error was much over 10%, except in two compounds of Eu, whose values were 20 and 51% too high."}, "notes": ["The indices and the reflectance, at normal incidence, hold well below the gap and above the vibrations, and the polarisability is by Clausius and Mossotti's relation. A single permittivity is a mean over directions, and the single index and the reflectance follow from the mean electronic permittivity. The principal indices are listed lowest first, and the birefringence is their spread.", "Tensors have x along a and y in the plane of a and b, and a Born tensor is that of the atom at its site's listed position, with a row for each direction of the field. An element's sites are numbered in the structure's order.", "The structure's stability wasn't tested in HSE06.", "The remaining notes are on the crystal's structure and ground state.", "In our tests on oxides, the gap in r²SCAN with a U missed measured ones by 0.5 eV on average, and was about as often too wide as too narrow.", "r²SCAN+U can choose the wrong magnetic order, or give one to a crystal that really has none.", "With a U, an order of the d orbitals can distort a crystal far more than it really does."], "caution": "Some of these results are doubtful; see the notes after them.", "structure": {"cell": {"a": 3.031, "b": 9.789, "c": 9.98}, "sites": [["Ca", "4b", 0, 0.1142, 0.25], ["V", "8c", 0.0014, 0.3678, 0.0687], ["O", "4a", 0.9737, 0, 0], ["O", "4b", 0, 0.4363, 0.25], ["O", "8c", 0.0108, 0.2686, 0.8929]], "relaxed_in": "r²SCAN+U (U = 1 eV on V)", "starting_structure": "a calculated one from the Open Quantum Materials Database"}, "values": {"electronic_permittivity": 4.93, "refractive_index": 2.22, "principal_refractive_indices": [2.163, 2.173, 2.324], "birefringence": 0.161, "reflectance_below_the_gap": 0.144, "electronic_polarisability_Å3_per_formula_unit": 10.0, "electronic_permittivity_tensor": [[4.72, 0, 0], [0, 4.68, 0], [0, 0, 5.4]], "born_charges_e": [{"site": "Ca", "mean": 2.54, "tensor": [[2.39, 0, 0.07], [0, 2.68, 0], [0.02, 0, 2.54]]}, {"site": "V", "mean": 3.56, "tensor": [[3.46, 0.42, -0.24], [0.52, 3.32, 0.49], [-0.16, 0.57, 3.89]]}, {"site": "O1", "mean": -2.45, "tensor": [[-2.98, 0, 0], [0, -2.59, 0.62], [0, 0.78, -1.77]]}, {"site": "O2", "mean": -2.47, "tensor": [[-1.49, 0, 0.1], [0, -2.04, 0], [-0.13, 0, -3.88]]}, {"site": "O3", "mean": -2.37, "tensor": [[-2.42, 0.08, 0.08], [0.02, -2.35, -0.17], [0.08, -0.26, -2.33]]}]}, "ground_state": {"method": "r²SCAN+U", "program": "dft", "energy_above_hull_meV_per_atom": 9, "magnetic_order": "antiferromagnetic"}, "notes_on_the_results": {"notes": ["Where the gap without exact exchange is narrow or closed, as it is here, HSE06's electronic permittivity can be far off.", "The remaining notes are on the crystal's structure and ground state.", "The crystal's relaxation began in space group Cmcm with 14 atoms in the primitive cell, and didn't keep that symmetry.", "The crystal lies 9 meV per atom above another structure of this formula, one from the Materials Project in space group P2_1/c."]}, "run_times": {"this_property": ["HSE06 single point (28 atoms, 40 k-points, spin-polarised): 18 min on 16 vCPUs (AMD EPYC).", "HSE06 DFPT permittivity and Born charges with their ground state (28 atoms, 40 k-points, further k-points of its own for the field's response, spin-polarised): 12 min on 32 vCPUs (AMD EPYC).", "Together these used 11 vCPU-hours."]}}